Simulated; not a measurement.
{"film": "amorphous Ga–Zn oxide (Ga:Zn = 1:5)", "defect": "an added H₂ molecule", "series": "H₂ molecules in amorphous Ga–Zn oxide (Ga:Zn = 1:5), from site to site", "method": "Plane-wave PAW DFT in our DFT code, at the one k-point (¼, ¼, ¼) and at the film's own fixed lattice. r²SCAN found the structures, with the middle of a smooth cutoff at 330 eV in the searches and then at 540 eV. HSE06, DD-PBE0 and HISS are single points at those structures, at 510 eV. DD-PBE0 has 1/ε∞ = 0.288 of exact exchange, by the film's calculated ε∞, and HISS is a double range-separated hybrid. An even number of electrons was relaxed without spin, and then tested for a lower magnetic state in r²SCAN, but in the hybrids only at saddles with a narrow gap. \"HSE06, relaxed\" is no single point, but has each structure converged again in HSE06. At each charge DFT relaxed starting structures about the site, and for a full shell that stayed there a learned potential proposed more. The lowest form at the site was taken, which needn't be the lowest in the cell. Where hops were searched, it then settled, step by step, into any lower minimum that it reaches with its electrons kept, either over less than 0.2 eV or, if that minimum is no hop away, by a way no higher than its lowest hop. Values are for the settled form unless they say otherwise. Only intact H₂ was searched, and a split pair may lie lower. Its turning is treated as a harmonic vibration, which is crude in a wide void. A formation energy has the Fermi level at the conduction edge, counts O from ½O₂ and H from ½H₂ at rest, and has Kumagai and Oba's correction for a charge's images. A level (q/q′) is the Fermi level at which those charges tie. Levels are counted from the same method's conduction edge in the perfect cell, with its atoms at rest, so a negative one is in the gap and a positive one in the band. That edge is at Γ, from a 2×2×2 mesh. Electrons that spread over more than a quarter of the atoms are the band's, and give no value. Atoms' shares and charges, lengths and harmonic wavenumbers are r²SCAN's. A free energy adds the ideal gas and three modes for each atom that comes or goes, and no other change in the film's vibrations or edges. To see whether the glass itself had relaxed, each full shell's form was undone, with any missing O put back in the best of up to 25 holes. A form one hop away wasn't, and may include such a gain. It's the end of one of the lowest few hops, and others may end lower. In, Ga and Zn count as bonded to O within 2.65, 2.35 and 2.5 Å, and to H within 2.45, 2.2 and 2.25. A bond to O is broken or made if it passes that by 0.15 Å on both sides. Coordinates are in Å from the O, the vacant site, the H or the middle of two H.", "film's_making": "The film is modelled by 7 cubic, periodic and stoichiometric cells of 150 atoms, with no surface and no hydrogen of their own. A learned potential cooled each from a melt, at 30 K/ps from 1,900 to 700 K, at no pressure. Most compositions were cooled more slowly, but those like this one then tend to crystallise. 1 more of this film's cells was dropped for beginning to crystallise. r²SCAN relaxed the cells to zero pressure, though a cube keeps a shear stress of about 1 GPa, and aged them: it put a vacancy (neutral, and +2) or a proton at each O, or a hydride beside each metal atom, relaxed, undid that and relaxed again, and kept any form that was over 0.04 eV lower with no O–O or metal–metal bond. A wider search can still find lower ones. A sputtered or ALD film isn't made so, and its structure may differ.", "known_errors": "At 34 sites r²SCAN's search was repeated with twice the effort and another seed. Of their 60 forms, 49 kept their energy within 0.05 eV. Seven came out lower, by up to 0.4 eV (about 30% of r²SCAN's gap), and four higher, by up to 0.75. Forms in five compositions were relaxed again in cells eight times as large, in r²SCAN at the lower cutoff and with no new search. Some bare vacancies then gave their electrons to the band, and fell by 0.4 to 1.5 eV (30% of r²SCAN's gap or more), so the small cell can hold forms that a film wouldn't. They were all three neutral ones whose filled level lay within 0.3 eV of the conduction edge, three of 13 from there to 0.7, and seven of nine at +1 within 0.6, but none of 13 deeper forms. With electrons kept at the defect, 39 levels moved by 0.05 eV (root mean square; 4% of that gap), and 81 formation energies by 0.06, but 20 others, in which more than five atoms move over 0.5 Å, by 0.18 (15%). At the same structures, 16 r²SCAN levels differed in VASP by 0.04 eV, and 40 formation energies by 0.07 (root mean squares; 3 and 5% of the gap). From each method's conduction edge, 29 levels lay on average 0.57 eV higher in r²SCAN than in the RPA with G₀W₀'s edge, and 0.40 higher in HSE06 (19 and 14% of G₀W₀'s gap). DD-PBE0's and HISS's differed from the RPA's by 2 and 5% of it (root mean squares), though their gaps are 17% wider.", "lab_check": "We found no measured energy of H₂ in such a film, so that is unchecked. In crystalline ZnO, r²SCAN's harmonic H–H stretch was 1.4% under the one that measured lines imply.", "cell": {"atoms": "Ga12 Zn60 O78", "side_Å": 12.29, "film's_density_g/cm³": 5.27}, "site": "cell 7, site 133, an O that was chosen beside its cell's widest void", "cell's_gap_eV": {"r²SCAN": 1.29, "HSE06": 2.47, "DD-PBE0": 3.54, "HISS": 3.37, "HSE06, relaxed": 2.52}, "charges": [{"charge": "0", "starting_structures": "33, of which 5 went to another place or bonding", "hydrogen_is": "H₂", "hydrogen": [{"nearest_O_Å": 2.551, "other_H_Å": 0.75, "Bader_charge_e": -0.08}, {"nearest_O_Å": 2.203, "other_H_Å": 0.75, "Bader_charge_e": 0.06}], "from_the_chosen_site_Å": 2.52, "film's_change": {"furthest_move": "O by 0.09 Å"}, "atoms_within_3.5_Å_xyz": "H -0.28 0.25 0.00; H 0.28 -0.25 0.00; Zn 0.34 1.36 -2.12; O 2.13 -1.32 0.53; Zn -0.78 0.89 2.31; O 0.26 -0.57 -2.69; O -0.29 2.49 1.22; O -1.71 -2.16 -0.47; Ga -1.11 -1.68 -2.18; O 0.91 0.15 2.86; O -1.58 1.85 -1.76; O -2.33 -0.09 1.97; Zn 1.49 2.64 0.55; Ga 2.42 -0.12 1.94; O 1.84 2.17 -1.28; Ga -2.88 -1.21 0.64; Zn -1.73 2.81 -0.07", "H's_wavenumbers_cm⁻¹": [4259, 525, 508, 419, 364, 311], "formation_energy_eV": {"r²SCAN": 0.12, "HSE06": 0.23, "DD-PBE0": 0.21, "HISS": 0.16, "HSE06, relaxed": 0.23}, "to_add_for_a_free_energy_eV": {"for its H, against 0.05 bar of H₂": {"100 °C": 0.6, "250 °C": 0.81, "400 °C": 1.01}}}], "note_on_the_runs": "A run of rough relaxations has up to four, with the time of all and the steps of the longest.", "run_times": ["rough r²SCAN relaxations of a search, in our DFT code, 10 runs (150 to 152 atoms): 51 to 653 s each on 4 vCPUs (AMD EPYC, Intel Xeon).", "relaxations with a learned potential, and not DFT (152 atoms): 4 s on one shared H100.", "r²SCAN relaxation and single point, in our DFT code (152 atoms): 168 s on 8 vCPUs (AMD EPYC).", "single points in HSE06, DD-PBE0, HISS, with the search for lower states, in our DFT code (152 atoms): 35 s on one H100.", "HSE06 relaxation and single point, in our DFT code (152 atoms): 21 s on one H100.", "r²SCAN force constants by finite differences, in our DFT code (152 atoms): 219 s on 8 vCPUs (AMD EPYC).", "the molecule H₂ in each method, in our DFT code (2 atoms): 46 s on one H200.", "rough r²SCAN relaxations of a search, in our DFT code (150 atoms): 8 s on one H200.", "r²SCAN relaxation and single point, in our DFT code (150 atoms): 10 s on one H200.", "single points in HSE06, DD-PBE0, HISS, with the search for lower states, in our DFT code (150 atoms): 32 s on one H200.", "HSE06 relaxation and single point, in our DFT code (150 atoms): 17 s on one H200.", "single points in r²SCAN, HSE06, DD-PBE0, HISS, with the search for lower states, in our DFT code (150 atoms): 103 s on one H200.", "single points in HSE06, with the search for lower states, in our DFT code (150 atoms): 28 s on one H200."]}